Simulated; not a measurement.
{"formula": "V4ZnC2S", "space_group": "P-6m2", "property": "Bader charges", "method": {"name": "r²SCAN, with Bader's analysis of the density", "program": "our DFT code", "known_error": "In our tests on over 100 crystals, our DFT code's and VASP's mean charges of an element differed by 0.01 e in the median, and by about 0.3 e at most, in perchlorates, where our DFT code's match a calculation with all the electrons."}, "notes": ["Sites are numbered by element in the order of the structure's list, and are given only where an element's atoms differ by 0.05 e or more.", "A Bader charge is not an oxidation state: in a salt it's usually smaller, and in an alloy it also counts how the atoms share the space.", "Our own script averages the atoms' charges, and gives any maximum of the density on a bond between two like atoms of a non-metal or metalloid to those atoms.", "Electrons between the atoms, as in an electride, count as an atom's unless the density has a maximum there."], "structure": {"cell": {"a": 3.014, "c": 11.72}, "sites": [["V", "2g", 0, 0, 0.361], ["V", "2h", "1/3", "2/3", 0.1809], ["Zn", "1a", 0, 0, 0], ["C", "2i", "2/3", "1/3", 0.2644], ["S", "1d", "1/3", "2/3", 0.5]], "relaxed_in": "r²SCAN", "starting_structure": "a calculated one from the Open Quantum Materials Database"}, "values": {"mean_charges_e": {"V": 1.32, "Zn": -0.53, "C": -1.8, "S": -1.15}, "charges_of_unlike_sites_e": {"V1": 1.42, "V2": 1.23}, "mean_basin_volumes_Å3": {"V": 9.0, "Zn": 18.1, "C": 11.0, "S": 15.9}}, "ground_state": {"method": "r²SCAN", "program": "our DFT code", "energy_above_hull_meV_per_atom": 90, "magnetic_order": "none"}, "run_times": {"this_property": ["Our DFT code, r²SCAN single point with Bader charges (8 atoms, 1,800 k-points): 45 s on 4 vCPUs (AMD EPYC)."]}}